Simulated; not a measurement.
{"formula": "Sr2Au6Ga3", "space_group": "R-3c", "property": "optical response and colour of a metal", "method": {"name": "r²SCAN", "program": "dft", "known_error": "In our tests on 21 metals, its reflectance near 633 nm missed the measured one by 4 percentage points in the median, but by 19 to 28 in copper, TiN and AuAl₂, and in an earlier test by 38 in VN."}, "notes": ["The spectrum is that of independent particles, without local fields or spin–orbit coupling. The free electrons' damping isn't calculated, but taken as 0.1 eV. The transitions between bands are smeared by 0.1 eV, and their lifetimes, which would smooth peaks and dips, are left out.", "A reflectance is a flat surface's at normal incidence, and the colour is that of its mirror reflection in daylight. They and ε are means over polarisations. The film is free-standing and has that mean ε, and the sunlight is AM1.5G. The sphere is far smaller than the wavelength, and a value for a range is a mean over photon energy.", "r²SCAN puts the filled d bands of Au too high, so any transitions from them begin too low, in a true metal by some tenths of an eV.", "The lowest plasmon is taken as the first energy at which ε₁ rises through zero with an ε₂ under 2, or under 5 if that zero is sharp. The strongest peak of energy loss can lie far higher. Over 8 eV ε₁ often grazes zero, so the plasmon can be many eV wide, and another zero could have counted. Its energy hasn't been tested against measurement."], "structure": {"cell": {"a": 8.469, "c": 21.989}, "sites": [["Sr", "12c", 0, 0, 0.0893], ["Au", "36f", 0.0172, 0.3732, 0.3482], ["Ga", "18e", 0.1941, 0, 0.25]], "relaxed_in": "r²SCAN", "starting_structure": "a calculated one from the Materials Project"}, "values": {"unscreened_plasma_energy_of_free_electrons_eV": 3.42, "least_unscreened_plasma_energy_over_polarisations_eV": 3.12, "polarisation_of_plasmon_and_onset": "across c", "lowest_plasmon_eV": 10.45, "interband_onset_eV": null, "reflectance_percent": {"450 nm": 56, "550 nm": 61, "633 nm": 64, "650 nm": 63}, "permittivity_at_633_nm": {"ε1": -9.0, "ε2": 20}, "interband_ε2": {"0.5 eV": 70, "0.75 eV": 76, "1 eV": 57, "1.25 eV": 37, "1.5 eV": 24, "2 eV": 19, "3 eV": 9.3, "5 eV": 5.1}, "plasmonic_quality_−ε1/ε2_at_633_nm": 0.46, "colour_CIELAB": {"L*": 83, "a*": 1, "b*": 5, "C*": 5}, "sunlight_absorbed_by_an_opaque_piece_percent": 35, "daylight_through_a_10_nm_film_percent": 27, "width_of_hyperbolic_range_eV": 0.0, "absorption_of_a_small_sphere_in_water_um2_per_um3": {"400 to 700 nm": 21, "700 to 1350 nm": 4.5}, "mean_interband_ε2_from_800_to_2500_nm": 53}, "ground_state": {"method": "r²SCAN", "program": "dft", "energy_above_hull_meV_per_atom": 0, "magnetic_order": "none"}, "notes_on_the_results": {"notes": ["The free electrons' plasma energy is 3.42 eV (3.6 across c and 3.1 along c). The plasmon is given for light polarised across c, where the crystal conducts best. That polarisation's ε₁ first rises through zero at 0.58 eV, but with an ε₂ of 66 that is too damped to count as a plasmon. The lowest zero that is sharp, or has little loss, is the plasmon at 10.45 eV.", "For light polarised across c, the ε₂ of the transitions between bands is already over 1 at 0.3 eV, the lowest energy that is looked at, so no onset is given. A clear window, in which it stays under 1 just above the plasmon, is looked for only where the plasmon lies under 5 eV.", "At 633 nm, depending on the polarisation, it reflects 61% across c and 68% along c, a contrast of 7 points.", "The absorption of a small sphere of it in water has no strong, clear peak between 0.5 and 5 eV, but rises to 89 μm² per μm³ by 5 eV. The sphere's plasmon needs ε₁ near −3.5 and a small ε₂.", "From 7.51 eV to 7.87 eV, ε₁ is negative for one polarisation and positive for another, and that is the widest of several such stretches. But to count as hyperbolic it has to be larger in size than ε₂ in both, and no such range is 0.05 eV wide. Within that stretch it comes nearest at 7.60 eV, where ε is 0.07 + 2.9i across c and −0.07 + 2.9i along c."]}, "run_times": {"this_property": ["r²SCAN single point with independent-particle optics (22 atoms, 5×5×5 k-mesh, 150 empty bands): 92 min on 16 vCPUs (AMD EPYC)."]}}